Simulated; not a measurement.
{"formula": "V4C3S", "space_group": "P6_3/mmc", "property": "plasma frequency and Fermi velocity", "method": {"name": "r²SCAN", "program": "The DFT code and BoltzTraP2 26.3.1", "known_error": "In our tests on 28 metals, its plasma frequencies missed the measured ones by 13% in the median and were mostly too high, most of all in the magnets Fe and FeSn, at 1.7 and 2.6 times the measured."}, "notes": ["BoltzTraP2 interpolated the bands from 840 irreducible k-points. The sums over the Fermi surface are at 300 K, without spin–orbit coupling, averaged over magnetic domains. The plasma frequency is Drude's, unscreened. All electrons are taken to have one mean free path λ, which isn't calculated. Correlations that make electrons heavier are left out.", "These are the figures of the magnetic order that is given, and can change much with that order.", "The remaining notes are on the crystal's structure and ground state.", "r²SCAN can give a metal moments that are too large, or that the real one lacks, and can choose the wrong order."], "values": {"plasma_frequency_eV": 2.76, "rms_fermi_velocity_1e5_m_per_s": 2.78, "resistivity_times_mean_free_path_1e-16_ohm_m2": 18.9, "lowest_plasma_frequency_eV": 2.55, "highest_plasma_frequency_eV": 2.86, "resistivity_times_mean_free_path_along_best_axis_1e-16_ohm_m2": 17.3, "resistivity_times_mean_free_path_along_worst_axis_1e-16_ohm_m2": 22.9}, "structure": {"cell": {"a": 2.996, "c": 20.655}, "sites": [["V", "4e", 0, 0, 0.1667], ["V", "4f", "1/3", "2/3", 0.0591], ["C", "2a", 0, 0, 0], ["C", "4f", "1/3", "2/3", 0.6156], ["S", "2c", "1/3", "2/3", 0.25]], "relaxed_in": "r²SCAN", "starting_structure": "a calculated one from the Open Quantum Materials Database"}, "ground_state": {"method": "r²SCAN", "program": "dft", "energy_above_hull_meV_per_atom": 114, "magnetic_order": "antiferromagnetic"}, "notes_on_the_results": {"notes": ["The plasma frequency is 2.86 eV in the ab plane and 2.55 along c, with a root mean square of 2.76. On their own k-mesh, these sums have 0.38 states per eV and atom at the Fermi level.", "The resistivity times λ is 17.3 × 10⁻¹⁶ Ω m² in the ab plane and 22.9 along c, with a harmonic mean of 18.9."]}, "run_times": {"this_property": ["r²SCAN single point with band energies, 9 runs (32 atoms, 450 k-points, spin-polarised): from 65 s (bands at 144 k-points) to 2.2 min (bands at 320 k-points) on 16 vCPUs (AMD EPYC), summing to 15 min.", "BoltzTraP2, band interpolation and Boltzmann transport, 4 runs (32 atoms): from 5 s (30 bands, 60 irreducible k-points) to 9 s (32 bands, 840 irreducible k-points) on 4 vCPUs (Intel Xeon), summing to 25 s.", "Together these used 3.9 vCPU-hours."]}}